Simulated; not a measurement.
{"formula": "Nd3FeO6", "space_group": "Cmc2_1", "property": "piezoelectric response", "method": {"name": "r²SCAN+U (U = 2.5 eV on Fe), from the Berry phases and stresses of strained cells, the Born charges and the vibrations at Γ, at 0 K, with those charges from Berry phases, and with the electronic permittivity in HSE06, in its magnetic order", "program": "our DFT code", "known_error": "In our tests of r²SCAN on three crystals like wurtzite, d₃₃ was 2 to 20% from the measured one, and a soft crystal's coefficients, or those whose electrons' and atoms' parts largely cancel, can be much further off; none of those tests used our PAW files with 4f in the core or was on a magnet."}, "notes": ["The coefficients are the independent ones of one domain, in Voigt's notation, with x along a and y in the plane of a and b. e is for a held strain, and d for a free crystal. Both change sign in the inverted crystal.", "The remaining notes are on the crystal's structure and ground state.", "Nd is calculated as trivalent, with its 4f electrons held in the core, so their moment and levels are left out. Its PAW file is pslibrary's, regenerated with an added f projector that was set by agreement with VASP.", "In our tests on oxides, the gap in r²SCAN with a U missed measured ones by 0.5 eV on average, and was about as often too wide as too narrow.", "r²SCAN+U can choose the wrong magnetic order, or give one to a crystal that really has none."], "caution": "Some of these results are doubtful; see the notes after them.", "values": {"largest_longitudinal_e_C_per_m2": 0.21, "largest_longitudinal_d_pC_per_N": 2.4, "largest_shear_d_pC_per_N": 5.9, "size_of_hydrostatic_d_pC_per_N": 0.4, "largest_longitudinal_g_mV_m_per_N": 18.6, "largest_thickness_coupling_k2_percent": 0.2, "largest_shear_thickness_coupling_k2_percent": 1.1, "largest_clamped_film_e31f_C_per_m2": 0.31, "largest_harvesting_figure_GPa": 0.75, "e_C_per_m2": {"e15": 0.26, "e24": 0.09, "e31": -0.04, "e32": -0.19, "e33": 0.14}, "d_pC_per_N": {"d15": 5.9, "d24": 1.9, "d31": -0.1, "d32": -1.3, "d33": 1.0}, "elastic_constants_GPa": {"C11": 221, "C12": 82.2, "C13": 91.4, "C22": 216, "C23": 91.7, "C33": 264, "C44": 50.1, "C55": 43.6, "C66": 44.6}}, "structure": {"cell": {"a": 9.221, "b": 11.562, "c": 5.634}, "sites": [["Nd", "4a", 0, 0.104, 0], ["Nd", "8b", 0.1926, 0.394, 0.0438], ["Fe", "4a", 0, 0.3082, 0.5759], ["O", "4a", 0, 0.2842, 0.2442], ["O", "4a", 0, 0.4586, 0.7152], ["O", "8b", 0.1544, 0.2393, 0.7469], ["O", "8b", 0.1598, 0.0132, 0.2731]], "relaxed_in": "r²SCAN+U (U = 2.5 eV on Fe)", "starting_structure": "a calculated one from the Materials Project"}, "ground_state": {"method": "r²SCAN+U", "program": "our DFT code", "energy_above_hull_meV_per_atom": 9, "magnetic_order_without_4f_moments": "ferromagnetic"}, "notes_on_the_results": {"notes": ["Perturbation theory here doesn't take r²SCAN with spin, so the electronic permittivity, on which k² and g rest in part, is HSE06's. The field's k-mesh was a little too coarse. So HSE06's response is corrected by half of the change that PBEsol+U shows from that mesh to a converged one, since HSE06's electronic permittivity changed by about that share in our tests. Uncorrected, the mean electronic permittivity is 3.96. In our tests HSE06's electronic permittivity was 5% below the measured one in MnO, and 7 to 25% below PBEsol+U's in four oxides.", "The longitudinal e is largest in size along (x, y, z) = (0.73, 0.00, 0.69), at +0.21 C/m². Of that, −0.14 comes from the electrons with the atoms held, and +0.35 from the atoms' shifts.", "A plate's most nearly longitudinal thickness vibration has a coupling k² of up to 0.2%, with the plate's normal along (x, y, z) = (0.74, 0.00, 0.68). Along it, the static permittivity with the cell held is 14.6, and the stiffness against stretching is 209 GPa. A shear thickness vibration's k² is up to 1.1%, with the normal along a. Its motion is along (x, y, z) = (0.00, 0.00, 1.00), with an e of 0.26 C/m² in size and a stiffness at zero field of 43.6 GPa. The static permittivity along that normal is 14.7.", "In a film that its substrate holds in the plane, the transverse coefficient e₃₁,f, which is the charge on its faces for a stretch in the plane, is up to 0.31 C/m² in size, with the film's normal along (x, y, z) = (0.87, 0.00, 0.49). With that normal, e₃₁,f is −0.31 C/m² for a stretch along (x, y, z) = (−0.49, 0.00, 0.87), against −0.19 for one across that. Of the −0.31, +0.40 comes from the electrons with the atoms held, and −0.71 from the atoms' shifts. The harvesting figure e₃₁,f²/ε is up to 0.75 GPa, with the normal along (x, y, z) = (0.87, 0.00, 0.49), where the film's relative permittivity is 14.7.", "In size, the largest longitudinal d is 2.4 pC/N, along (x, y, z) = (0.77, 0.00, 0.64). The largest voltage coefficient g of a plate with electrodes on its faces, which is d over the free crystal's permittivity, both along its normal, is 18.6 mV m/N, along (x, y, z) = (0.77, 0.00, 0.64). The largest shear coefficient of any cut is 5.9 pC/N in size, with the field along a, and the shear in a plane that contains the field. The hydrostatic coefficient, which is the polarisation that an equal pressure on all sides gives, is 0.4 pC/N in size. For a field along the polar axis, in whichever sense gives the larger result, the least of the three principal strain coefficients is −1.0 pC/N.", "For comparison, the crystal was relaxed again and calculated wholly in PBEsol, with a U of 3.5 eV on Fe. Its volume there is 2.0% smaller. Its gap on the k-mesh is then 2.52 eV. That gives a largest longitudinal e of 0.21 C/m² and d of 2.4 pC/N. That relaxation, and any run in PBEsol with phonons or Berry phases, count in this record's times, but not in its values."]}, "run_times": {"this_property": ["Our DFT code, r²SCAN+U finite-difference Γ-point phonons with their ground state (20 atoms, 36 k-points, spin-polarised): 9.0 min on 16 vCPUs (AMD EPYC).", "Our DFT code, r²SCAN+U single point with Berry-phase polarisation, 9 runs (20 atoms, 36 k-points, spin-polarised): 36 to 45 s each on 4 vCPUs (AMD EPYC), summing to 6.3 min.", "Our DFT code, r²SCAN+U single point with Berry-phase polarisation, 33 runs (20 atoms, spin-polarised): from 14 s (36 k-points) to 31 s (80 k-points) on 16 vCPUs (AMD EPYC), summing to 11 min.", "Our DFT code, HSE06 single point (20 atoms, 8 k-points, spin-polarised): 1.8 min on 16 vCPUs (AMD EPYC).", "Our DFT code, HSE06 DFPT permittivity and Born charges with their ground state (20 atoms, 8 k-points, spin-polarised): 16 min on 16 vCPUs (AMD EPYC).", "Our DFT code, PBEsol+U single point, 3 runs (20 atoms, spin-polarised): from 29 s (36 k-points) to 61 s (120 k-points) on 4 vCPUs, summing to 2.4 min.", "Our DFT code, PBEsol+U single point with band energies, 2 runs (20 atoms, 120 k-points, spin-polarised): 31 s (bands at 22 k-points) and 35 s (bands at 57 k-points) on 16 vCPUs (AMD EPYC).", "Our DFT code, PBEsol+U single point with band energies, 2 runs (20 atoms, 128 k-points, spin-polarised): 53 s (bands at 21 k-points) and 1.9 min (bands at 56 k-points) on 4 vCPUs.", "Our DFT code, PBEsol+U DFPT permittivity and Born charges with their ground state (20 atoms, 8 k-points, spin-polarised): 2.4 min on 4 vCPUs (AMD EPYC).", "Our DFT code, PBEsol+U DFPT permittivity and Born charges with their ground state (20 atoms, 54 k-points, spin-polarised): 4.2 min on 16 vCPUs (AMD EPYC).", "Our DFT code, PBEsol+U relaxation (20 atoms, 36 k-points, spin-polarised, 7 steps): 5.0 min on 4 vCPUs (Intel Xeon Platinum 8375C).", "Our DFT code, PBEsol+U DFPT Γ-point phonons, permittivity and Born charges with their ground state (20 atoms, 54 k-points, spin-polarised): 16 min on 16 vCPUs (AMD EPYC).", "Our DFT code, PBEsol+U single point with Berry-phase polarisation, 4 runs (20 atoms, 80 k-points, spin-polarised): 97 s to 2.7 min each on 4 vCPUs (AMD EPYC), summing to 8.7 min.", "Our DFT code, PBEsol+U single point with Berry-phase polarisation, 3 runs (20 atoms, 80 k-points, spin-polarised): 56 to 61 s each on 16 vCPUs (AMD EPYC), summing to 2.9 min.", "Together these used 18 vCPU-hours."]}}